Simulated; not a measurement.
{"formula": "Sb3TeSe3", "space_group": "I-43m", "property": "relaxed structure and formation energy", "method": {"name": "r²SCAN+rVV10", "program": "dft", "known_error": "On compounds with a large volume per atom in our tests, it missed measured formation enthalpies by 0.06 eV per atom and volumes by 1.7% on average. Its competing phases and elements may have used any of our builds. Put on one zero, their energies agreed within 0.13 meV per atom in nine of ten, but about one magnetic run in fifty ended in another state."}, "notes": ["The values with spin–orbit coupling rest on a further run, with no atom moved. All the others leave it out.", "The hull is built from a list of measured and predicted phases of these elements, in the same method. Most of those were relaxed by a learned potential and then loosely by DFT, which in a few left the potential's cell as it was.", "The states at the Fermi level are averaged over about 0.1 eV.", "The formation energy is relative to rhombohedral Sb, trigonal Te and trigonal Se.", "Our list of phases has no other structure of this formula, so none was compared."], "values": {"formation_energy_eV_per_atom": -0.151, "energy_above_hull_meV_per_atom": 90, "cohesive_energy_eV_per_atom": 2.86, "band_gap_eV": 0.0, "states_at_fermi_level_per_eV_per_atom": 0.31, "unenhanced_sommerfeld_coefficient_mJ_per_K2_per_mol_of_atoms": 0.73, "density_g_per_cm3": 5.93, "volume_Å3_per_atom": 29.19, "magnetic_order": "none", "formation_energy_with_spin_orbit_eV_per_atom": -0.145, "band_gap_with_spin_orbit_eV": 0.0, "states_at_fermi_level_with_spin_orbit_per_eV_per_atom": 0.31, "dimensions_of_bonding": 3, "is_polar": false, "nearest_neighbours_Å": {"Sb–Se": 2.77, "Sb–Te": 2.94}, "neighbours": {"Sb": "5 Se (2 at 2.77, 1 at 3.01 and 2 at 3.15 Å) and 1 Te at 2.94 Å [SbSe₅Te octahedron, uneven bonds, angles 84 to 100°]", "Te": "3 Sb at 2.94 Å", "Se": "5 Sb (2 at 2.77, 1 at 3.01 and 2 at 3.15 Å)"}, "lowest_mixture_of_other_formulas": [{"formula": "Sb2Se3", "space_group": "Pnma", "share_of_atoms": 0.595, "formation_energy_eV_per_atom": -0.289, "structure_is_from": "the Materials Project"}, {"formula": "Sb2Te2Se", "space_group": "R-3m", "share_of_atoms": 0.357, "formation_energy_eV_per_atom": -0.194, "structure_is_from": "the Materials Project"}, {"formula": "Sb", "share_of_atoms": 0.048}], "energy_above_that_mixture_meV_per_atom": 90}, "structure": {"cell": {"a": 11.779}, "sites": [["Sb", "24g", 0.1202, 0.1202, 0.363], ["Te", "8c", 0.1137, 0.1137, 0.1137], ["Se", "24g", 0.1451, 0.1451, 0.6161]], "relaxed_in": "r²SCAN+rVV10", "before_relaxation": {"source": "a calculated one from the Alexandria database", "space_group": "I-43m", "cell": {"a": 11.88}, "sites": [["Sb", "24g", 0.1242, 0.1242, 0.3656], ["Te", "8c", 0.1166, 0.1166, 0.1166], ["Se", "24g", 0.1368, 0.1368, 0.6211]]}}, "notes_on_the_results": {"notes": ["DFT reaches this structure both by itself and after a learned potential has taken the relaxation's first steps. No distortion of lower symmetry was looked for, except any that an order of spins or orbitals brings, so the crystal may be unstable against one.", "Through its 1 Te and 5 Se, Sb shares edges with 9 Sb, and corners with 4 Sb (Sb–Se–Sb 171°).", "No lower state came from starting with parallel or opposed spins."]}, "run_times": {"relaxation_and_ground_state": ["The learned potential PET-MAD, first guess at the structure, which DFT may not use (28 atoms): 13 s on 4 vCPUs (Intel Xeon).", "r²SCAN+rVV10 single point, 3 runs (28 atoms): from 49 s (5×5×5 k-mesh) to 67 s (4×4×4 k-mesh, spin-polarised, light settings) on 4 vCPUs, summing to 3.0 min.", "r²SCAN+rVV10 single point, 9 runs: from 15 s to 64 s (both of those: 28 atoms, 4×4×4 k-mesh, spin-polarised, light settings) on 16 vCPUs, summing to 5.0 min.", "r²SCAN+rVV10 relaxation, 2 runs (28 atoms): 6 s (5×5×5 k-mesh, 7 steps) and 7 s (4×4×4 k-mesh, 9 steps) on one H100 GPU.", "r²SCAN+rVV10 relaxation (28 atoms, 3×3×3 k-mesh, 5 steps): 25 s on 16 vCPUs (AMD EPYC).", "r²SCAN+rVV10 relaxation (28 atoms, 3×3×3 k-mesh, 7 steps): 88 s on 4 vCPUs (Intel Xeon Platinum 8259CL).", "r²SCAN+rVV10 single point with band energies (28 atoms, 4×4×4 k-mesh, bands at 32 k-points): 44 s on 16 vCPUs (AMD EPYC).", "r²SCAN+rVV10 single point with density of states (28 atoms, 3×3×3 k-mesh, 6×6×6 k-mesh for the density of states): 56 s on 4 vCPUs (Intel Xeon Platinum 8375C).", "r²SCAN+rVV10+SOC single point with density of states (28 atoms, 3×3×3 k-mesh, 6×6×6 k-mesh for the density of states): 50 s on 16 vCPUs (AMD EPYC).", "Together these used 2.2 vCPU-hours and 13 s of an H100."]}}